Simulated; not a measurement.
{"material": "amorphous Ti₀.₉Sn₀.₁O₂ on GaN", "family": "amorphous insulators on GaN and silicon carbide", "design": {"channel": "GaN", "host": "Ti", "guest": "Sn", "share": 0.1, "nitrogen": 0}, "what": "one periodic stack of amorphous Ti₀.₉Sn₀.₁O₂ and GaN(0001), with two interfaces", "formula": "Ga120Sn4Ti33H18N120O83", "method": "Quenched from the melt with the learned potential PET-MAD, and partly relaxed in r²SCAN with the channel's inner planes held. The barriers use this stack's line-up, HSE06 edges for the channel, and dielectric-dependent PBE0 edges for the vibrating glass. The channel is two mirrored halves, whose backs are capped with hydrogen and face each other across a gap.", "check_against_measurements": {"summary": "Barriers for holes were compared with 18 photoemission values from three groups, mostly of simple oxides on GaN. A change of insulator within one group's values was 0.63 eV off, against 1.03 eV for predicting no change, but among the metal oxides alone it was hardly better than predicting no change. Barriers for electrons failed the same check (1.6 eV off, no better than no change), and oxynitrides, the interface's own dipole and the other properties are unchecked.", "properties": {"barrier for holes": {"bar": "missed, with an error in a change of 0.63 eV, where 0.5 was allowed and predicting no change gives 1.03", "least_change_taken_as_resolved": "0.65 eV"}}, "failed": {"barrier for electrons": "an error in a change of 1.63 eV, against a bar of 0.50 and 1.60 for predicting no change"}}, "known_limit": "Against 12 measured cases on GaN and SiC, ten of this method's conduction edges were within about 0.8 eV, as often high as low. MgO's was about 3 eV too low, and that of an oxide of Al and Ti 1.5 eV too high. So a change in the barrier for electrons between insulators was no better than predicting none.", "caveats": ["By our own rule, a cell is partly crystallised if its cations' strongest Bragg peak is over half a perfect crystal's. Glassy ones have 0.15 to 0.4 of it, and some lie between.", "The hybrid's gaps of these glasses can miss those of real films by about 2 eV either way. Silica's is 9.9 eV against a measured 8.9 (Afanas'ev and Stesmans, 2000), and MgO's barriers on GaN are 2.3 eV for holes and 0.1 for electrons, against a measured 1.2 and 2.8 (Supardan and colleagues, 2019)."], "against_photoemission": "This very pair wasn't compared. In the check's TiO₂ on GaN, the insulator's conduction edge over the channel's valence edge is 0.53 eV above one group's measured value, and the barrier for holes is 0.34 eV above one group's measured value. This design may miss by another amount.", "quench_ps": 13.8, "partly_crystallised": false, "strongest_bragg_peak_of_the_cations": 0.256, "barriers_ev": {"electrons": 0.383, "holes": 1.154}, "r2scan_gap_at_one_k_point_ev": 2.14, "largest_force_left_ev_angstrom": 0.065, "structure_from_learned_potential": {"lattice_angstrom": [[9.567, 5.524, 0.0], [-9.567, 5.524, 0.0], [0.0, 0.0, 46.344]], "sites_fractional": [["Ga", 0.9979, 0.5043, 0.6039], ["Ga", 0.1635, 0.8323, 0.6047], ["Ga", 0.0007, 0.001, 0.6057], ["Ga", 0.1691, 0.3374, 0.6059], ["Ga", 0.3318, 0.669, 0.6052], ["Ga", 0.3318, 0.1679, 0.6058], ["Ga", 0.4961, 0.4983, 0.6057], ["Ga", 0.6696, 0.8343, 0.6057], ["Ga", 0.4979, 0.9987, 0.6062], ["Ga", 0.6607, 0.3287, 0.6042], ["Ga", 0.8309, 0.6668, 0.6055], ["Ga", 0.8344, 0.1686, 0.6045], ["N", 0.1652, 0.668, 0.5906], ["N", 0.3313, 0.0001, 0.5918], ["N", 0.1661, 0.1694, 0.5921], ["N", 0.3328, 0.5036, 0.5916], ["N", 0.5027, 0.8347, 0.5922], ["N", 0.4957, 0.3331, 0.5909], ["N", 0.6636, 0.6641, 0.592], ["N", 0.8352, 0.0021, 0.5915], ["N", 0.6649, 0.1628, 0.5912], ["N", 0.8276, 0.4982, 0.5917], ["N", 0.9977, 0.8329, 0.5911], ["N", 0.0023, 0.3381, 0.5912], ["Ga", 0.1667, 0.667, 0.549], ["Ga", 0.3333, 0.0002, 0.5497], ["Ga", 0.1666, 0.1671, 0.5498], ["Ga", 0.3332, 0.5004, 0.5496], ["Ga", 0.5008, 0.8338, 0.5499], ["Ga", 0.499, 0.3333, 0.5493], ["Ga", 0.6661, 0.666, 0.5498], ["Ga", 0.8338, 0.0002, 0.5496], ["Ga", 0.6663, 0.1656, 0.5494], ["Ga", 0.8325, 0.4999, 0.5494], ["Ga", 0.9998, 0.8333, 0.5494], ["Ga", 0.0008, 0.3341, 0.5494], ["N", 0.0, 0.5, 0.5356], ["N", 0.1667, 0.8333, 0.5356], ["N", 0.0, 0.0, 0.5356], ["N", 0.1667, 0.3333, 0.5356], ["N", 0.3333, 0.6667, 0.5356], ["N", 0.3333, 0.1667, 0.5356], ["N", 0.5, 0.5, 0.5356], ["N", 0.6667, 0.8333, 0.5356], ["N", 0.5, 0.0, 0.5356], ["N", 0.6667, 0.3333, 0.5356], ["N", 0.8333, 0.6667, 0.5356], ["N", 0.8333, 0.1667, 0.5356], ["Ga", 0.0, 0.5, 0.4933], ["Ga", 0.1667, 0.8333, 0.4933], ["Ga", 0.0, 0.0, 0.4933], ["Ga", 0.1667, 0.3333, 0.4933], ["Ga", 0.3333, 0.6667, 0.4933], ["Ga", 0.3333, 0.1667, 0.4933], ["Ga", 0.5, 0.5, 0.4933], ["Ga", 0.6667, 0.8333, 0.4933], ["Ga", 0.5, 0.0, 0.4933], ["Ga", 0.6667, 0.3333, 0.4933], ["Ga", 0.8333, 0.6667, 0.4933], ["Ga", 0.8333, 0.1667, 0.4933], ["N", 0.1667, 0.6667, 0.4795], ["N", 0.3333, 1.0, 0.4795], ["N", 0.1667, 0.1667, 0.4795], ["N", 0.3333, 0.5, 0.4795], ["N", 0.5, 0.8333, 0.4795], ["N", 0.5, 0.3333, 0.4795], ["N", 0.6667, 0.6667, 0.4795], ["N", 0.8333, 1.0, 0.4795], ["N", 0.6667, 0.1667, 0.4795], ["N", 0.8333, 0.5, 0.4795], ["N", 0.0, 0.8333, 0.4795], ["N", 1.0, 0.3333, 0.4795], ["Ga", 0.1667, 0.6667, 0.4373], ["Ga", 0.3333, 1.0, 0.4373], ["Ga", 0.1667, 0.1667, 0.4373], ["Ga", 0.3333, 0.5, 0.4373], ["Ga", 0.5, 0.8333, 0.4373], ["Ga", 0.5, 0.3333, 0.4373], ["Ga", 0.6667, 0.6667, 0.4373], ["Ga", 0.8333, 1.0, 0.4373], ["Ga", 0.6667, 0.1667, 0.4373], ["Ga", 0.8333, 0.5, 0.4373], ["Ga", 0.0, 0.8333, 0.4373], ["Ga", 1.0, 0.3333, 0.4373], ["N", 0.0, 0.5, 0.4235], ["N", 0.1667, 0.8333, 0.4235], ["N", 0.0, 0.0, 0.4235], ["N", 0.1667, 0.3333, 0.4235], ["N", 0.3333, 0.6667, 0.4235], ["N", 0.3333, 0.1667, 0.4235], ["N", 0.5, 0.5, 0.4235], ["N", 0.6667, 0.8333, 0.4235], ["N", 0.5, 0.0, 0.4235], ["N", 0.6667, 0.3333, 0.4235], ["N", 0.8333, 0.6667, 0.4235], ["N", 0.8333, 0.1667, 0.4235], ["Ga", 0.0, 0.5, 0.3813], ["Ga", 0.1667, 0.8333, 0.3813], ["Ga", 0.0, 0.0, 0.3813], ["Ga", 0.1667, 0.3333, 0.3813], ["Ga", 0.3333, 0.6667, 0.3813], ["Ga", 0.3333, 0.1667, 0.3813], ["Ga", 0.5, 0.5, 0.3813], ["Ga", 0.6667, 0.8333, 0.3813], ["Ga", 0.5, 0.0, 0.3813], ["Ga", 0.6667, 0.3333, 0.3813], ["Ga", 0.8333, 0.6667, 0.3813], ["Ga", 0.8333, 0.1667, 0.3813], ["N", 0.1667, 0.6667, 0.3674], ["N", 0.3333, 1.0, 0.3674], ["N", 0.1667, 0.1667, 0.3674], ["N", 0.3333, 0.5, 0.3674], ["N", 0.5, 0.8333, 0.3674], ["N", 0.5, 0.3333, 0.3674], ["N", 0.6667, 0.6667, 0.3674], ["N", 0.8333, 1.0, 0.3674], ["N", 0.6667, 0.1667, 0.3674], ["N", 0.8333, 0.5, 0.3674], ["N", 0.0, 0.8333, 0.3674], ["N", 1.0, 0.3333, 0.3674], ["H", 0.3333, 1.0, 0.3454], ["H", 0.1667, 0.1667, 0.3454], ["H", 0.3333, 0.5, 0.3454], ["H", 0.5, 0.8333, 0.3454], ["H", 0.6667, 0.6667, 0.3454], ["H", 0.6667, 0.1667, 0.3454], ["H", 0.8333, 0.5, 0.3454], ["H", 0.0, 0.8333, 0.3454], ["H", 1.0, 0.3333, 0.3454], ["Ga", 0.999, 0.4991, 0.0003], ["Ga", 0.1671, 0.8317, 0.0014], ["Ga", 0.0029, 0.9995, 0.0002], ["Ga", 0.1671, 0.331, 0.0003], ["Ga", 0.331, 0.666, 0.0006], ["Ga", 0.3344, 0.1655, 0.9988], ["Ga", 0.5004, 0.5007, 1.0], ["Ga", 0.6685, 0.8353, 0.9991], ["Ga", 0.5025, 0.9995, 0.0006], ["Ga", 0.6688, 0.3351, 0.0003], ["Ga", 0.836, 0.6676, 0.0012], ["Ga", 0.8365, 0.1645, 0.9992], ["N", 0.1646, 0.6647, 0.015], ["N", 0.3348, 0.9999, 0.0134], ["N", 0.1686, 0.1649, 0.0141], ["N", 0.3339, 0.5004, 0.0138], ["N", 0.5005, 0.831, 0.0137], ["N", 0.5002, 0.3336, 0.0134], ["N", 0.6669, 0.667, 0.0134], ["N", 0.8347, 0.9977, 0.0142], ["N", 0.6706, 0.168, 0.0134], ["N", 0.8352, 0.5013, 0.0148], ["N", 0.0017, 0.8336, 0.0147], ["N", 0.0013, 0.3336, 0.0133], ["Ga", 0.1662, 0.6662, 0.0564], ["Ga", 0.3336, 0.0004, 0.0558], ["Ga", 0.167, 0.1661, 0.0559], ["Ga", 0.3335, 0.5002, 0.0558], ["Ga", 0.5004, 0.8328, 0.0558], ["Ga", 0.4999, 0.3334, 0.0556], ["Ga", 0.6666, 0.667, 0.0557], ["Ga", 0.8335, 0.9995, 0.0558], ["Ga", 0.6678, 0.1671, 0.0556], ["Ga", 0.8339, 0.5003, 0.0563], ["Ga", 0.0002, 0.8336, 0.0563], ["Ga", 0.0001, 0.3333, 0.0556], ["N", 0.0, 0.5, 0.0699], ["N", 0.1667, 0.8333, 0.0699], ["N", 0.0, 0.0, 0.0699], ["N", 0.1667, 0.3333, 0.0699], ["N", 0.3333, 0.6667, 0.0699], ["N", 0.3333, 0.1667, 0.0699], ["N", 0.5, 0.5, 0.0699], ["N", 0.6667, 0.8333, 0.0699], ["N", 0.5, 0.0, 0.0699], ["N", 0.6667, 0.3333, 0.0699], ["N", 0.8333, 0.6667, 0.0699], ["N", 0.8333, 0.1667, 0.0699], ["Ga", 0.0, 0.5, 0.1121], ["Ga", 0.1667, 0.8333, 0.1121], ["Ga", 0.0, 0.0, 0.1121], ["Ga", 0.1667, 0.3333, 0.1121], ["Ga", 0.3333, 0.6667, 0.1121], ["Ga", 0.3333, 0.1667, 0.1121], ["Ga", 0.5, 0.5, 0.1121], ["Ga", 0.6667, 0.8333, 0.1121], ["Ga", 0.5, 0.0, 0.1121], ["Ga", 0.6667, 0.3333, 0.1121], ["Ga", 0.8333, 0.6667, 0.1121], ["Ga", 0.8333, 0.1667, 0.1121], ["N", 0.1667, 0.6667, 0.1259], ["N", 0.3333, 1.0, 0.1259], ["N", 0.1667, 0.1667, 0.1259], ["N", 0.3333, 0.5, 0.1259], ["N", 0.5, 0.8333, 0.1259], ["N", 0.5, 0.3333, 0.1259], ["N", 0.6667, 0.6667, 0.1259], ["N", 0.8333, 1.0, 0.1259], ["N", 0.6667, 0.1667, 0.1259], ["N", 0.8333, 0.5, 0.1259], ["N", 0.0, 0.8333, 0.1259], ["N", 1.0, 0.3333, 0.1259], ["Ga", 0.1667, 0.6667, 0.1681], ["Ga", 0.3333, 1.0, 0.1681], ["Ga", 0.1667, 0.1667, 0.1681], ["Ga", 0.3333, 0.5, 0.1681], ["Ga", 0.5, 0.8333, 0.1681], ["Ga", 0.5, 0.3333, 0.1681], ["Ga", 0.6667, 0.6667, 0.1681], ["Ga", 0.8333, 1.0, 0.1681], ["Ga", 0.6667, 0.1667, 0.1681], ["Ga", 0.8333, 0.5, 0.1681], ["Ga", 0.0, 0.8333, 0.1681], ["Ga", 1.0, 0.3333, 0.1681], ["N", 0.0, 0.5, 0.1819], ["N", 0.1667, 0.8333, 0.1819], ["N", 0.0, 0.0, 0.1819], ["N", 0.1667, 0.3333, 0.1819], ["N", 0.3333, 0.6667, 0.1819], ["N", 0.3333, 0.1667, 0.1819], ["N", 0.5, 0.5, 0.1819], ["N", 0.6667, 0.8333, 0.1819], ["N", 0.5, 0.0, 0.1819], ["N", 0.6667, 0.3333, 0.1819], ["N", 0.8333, 0.6667, 0.1819], ["N", 0.8333, 0.1667, 0.1819], ["Ga", 0.0, 0.5, 0.2242], ["Ga", 0.1667, 0.8333, 0.2242], ["Ga", 0.0, 0.0, 0.2242], ["Ga", 0.1667, 0.3333, 0.2242], ["Ga", 0.3333, 0.6667, 0.2242], ["Ga", 0.3333, 0.1667, 0.2242], ["Ga", 0.5, 0.5, 0.2242], ["Ga", 0.6667, 0.8333, 0.2242], ["Ga", 0.5, 0.0, 0.2242], ["Ga", 0.6667, 0.3333, 0.2242], ["Ga", 0.8333, 0.6667, 0.2242], ["Ga", 0.8333, 0.1667, 0.2242], ["N", 0.1667, 0.6667, 0.238], ["N", 0.3333, 1.0, 0.238], ["N", 0.1667, 0.1667, 0.238], ["N", 0.3333, 0.5, 0.238], ["N", 0.5, 0.8333, 0.238], ["N", 0.5, 0.3333, 0.238], ["N", 0.6667, 0.6667, 0.238], ["N", 0.8333, 1.0, 0.238], ["N", 0.6667, 0.1667, 0.238], ["N", 0.8333, 0.5, 0.238], ["N", 0.0, 0.8333, 0.238], ["N", 1.0, 0.3333, 0.238], ["H", 0.3333, 1.0, 0.26], ["H", 0.1667, 0.1667, 0.26], ["H", 0.3333, 0.5, 0.26], ["H", 0.5, 0.8333, 0.26], ["H", 0.6667, 0.6667, 0.26], ["H", 0.6667, 0.1667, 0.26], ["H", 0.8333, 0.5, 0.26], ["H", 0.0, 0.8333, 0.26], ["H", 1.0, 0.3333, 0.26], ["O", 0.994, 0.6751, 0.9183], ["O", 0.9747, 0.1608, 0.7448], ["O", 0.3772, 0.5071, 0.7003], ["Ti", 0.8817, 0.0718, 0.7772], ["Sn", 0.6734, 0.6809, 0.9372], ["Ti", 0.0978, 0.2577, 0.8222], ["O", 0.3589, 0.5751, 0.7925], ["O", 0.3648, 0.7446, 0.7588], ["Ti", 0.3891, 0.6632, 0.7221], ["O", 0.0003, 0.3198, 0.6962], ["O", 0.281, 0.3175, 0.8291], ["O", 0.4748, 0.8896, 0.804], ["Ti", 0.7415, 0.7575, 0.7352], ["Ti", 0.6546, 0.4436, 0.774], ["O", 0.288, 0.8778, 0.8543], ["O", 0.1358, 0.6738, 0.6913], ["O", 0.9925, 0.5096, 0.6445], ["Ti", 0.412, 0.5342, 0.8292], ["O", 0.0172, 0.7097, 0.8581], ["O", 0.1912, 0.3193, 0.9618], ["O", 0.2945, 0.4965, 0.9159], ["O", 0.3515, 0.2848, 0.9076], ["O", 0.1517, 0.8152, 0.645], ["O", 0.8664, 0.5096, 0.699], ["Ti", 0.161, 0.7901, 0.8816], ["O", 0.4964, 0.3304, 0.6897], ["O", 0.578, 0.6936, 0.817], ["Sn", 0.3545, 0.1187, 0.9203], ["Ti", 0.0053, 0.3542, 0.6581], ["Ti", 0.5118, 0.7734, 0.7845], ["O", 0.4595, 0.4723, 0.6447], ["O", 0.0128, 0.9847, 0.6452], ["O", 0.7861, 0.4541, 0.7988], ["Ti", 0.8207, 0.4794, 0.9356], ["O", 0.6977, 0.5309, 0.9152], ["O", 0.9942, 0.1296, 0.9058], ["Ti", 0.4283, 0.2664, 0.8306], ["Ti", 0.0013, 0.8056, 0.771], ["Ti", 0.3622, 0.3789, 0.6748], ["O", 0.4639, 0.8271, 0.9104], ["O", 0.6802, 0.8425, 0.9587], ["O", 0.1815, 0.9402, 0.9087], ["Ti", 0.384, 0.6501, 0.8948], ["O", 0.1739, 0.692, 0.7991], ["Sn", 0.2997, 0.8982, 0.811], ["O", 0.6404, 0.3348, 0.7436], ["O", 0.0058, 0.0843, 0.8038], ["O", 0.738, 0.1695, 0.8637], ["O", 0.3535, 0.1864, 0.9595], ["O", 0.5626, 0.6518, 0.8991], ["O", 0.3165, 0.1554, 0.6462], ["O", 0.7768, 0.6956, 0.8559], ["O", 0.0146, 0.8392, 0.6869], ["Ti", 0.0073, 0.1611, 0.707], ["O", 0.8728, 0.9995, 0.6936], ["O", 0.868, 0.145, 0.9614], ["O", 0.167, 0.3538, 0.6464], ["Ti", 0.8912, 0.0351, 0.9359], ["O", 0.741, 0.4527, 0.8622], ["O", 0.0128, 0.2489, 0.8542], ["O", 0.9587, 0.4699, 0.8324], ["O", 0.3532, 0.6075, 0.8559], ["O", 0.1021, 0.3959, 0.7994], ["Ti", 0.5754, 0.9876, 0.9269], ["O", 0.6058, 0.2761, 0.6412], ["Ti", 0.8651, 0.1075, 0.8757], ["Ti", 0.1504, 0.6601, 0.9419], ["Ti", 0.0302, 0.5653, 0.7235], ["Ti", 0.486, 0.1519, 0.6661], ["O", 0.5062, 0.4688, 0.8522], ["O", 0.7985, 0.3538, 0.9094], ["O", 0.6298, 0.1965, 0.6937], ["O", 0.1744, 0.1707, 0.6929], ["O", 0.1676, 0.9221, 0.7839], ["Ti", 0.2007, 0.5796, 0.7758], ["Ti", 0.6678, 0.2629, 0.8797], ["O", 0.7215, 0.6113, 0.7562], ["O", 0.9154, 0.8908, 0.7521], ["O", 0.8381, 0.6778, 0.961], ["O", 0.9932, 0.5112, 0.9594], ["O", 0.3749, 0.1061, 0.8142], ["Ti", 0.6674, 0.3622, 0.7052], ["O", 0.028, 0.7023, 0.7431], ["O", 0.5689, 0.7404, 0.743], ["O", 0.8596, 0.8413, 0.9183], ["O", 0.8513, 0.6798, 0.6455], ["O", 0.5287, 0.1167, 0.9094], ["O", 0.4158, 0.7951, 0.6979], ["O", 0.7275, 0.8975, 0.7868], ["O", 0.7132, 0.8386, 0.644], ["Ti", 0.9905, 0.6769, 0.6686], ["O", 0.7384, 0.7175, 0.6984], ["O", 0.3252, 0.7017, 0.6437], ["O", 0.2105, 0.6733, 0.9018], ["O", 0.5001, 0.231, 0.8627], ["O", 0.6991, 0.3694, 0.9619], ["Ti", 0.3158, 0.8181, 0.6682], ["O", 0.5004, 0.5185, 0.959], ["Ti", 0.651, 0.5591, 0.8769], ["Ti", 0.1665, 0.0157, 0.6725], ["Ti", 0.3325, 0.3832, 0.9378], ["O", 0.3102, 0.9944, 0.6864], ["O", 0.4635, 0.9872, 0.6462], ["Ti", 0.878, 0.573, 0.8365], ["O", 0.5142, 0.9958, 0.9617], ["O", 0.0116, 0.9832, 0.9602], ["O", 0.5115, 0.3876, 0.7984], ["O", 0.9883, 0.4703, 0.7624], ["O", 0.8928, 0.737, 0.8059], ["O", 0.7421, 0.0236, 0.9106], ["O", 0.1468, 0.8117, 0.9613], ["Sn", 0.7832, 0.8215, 0.8235], ["Ti", 0.9143, 0.3805, 0.7964], ["O", 0.2867, 0.6621, 0.9622], ["Ti", 0.8405, 0.8487, 0.6683], ["Ti", 0.0023, 0.8305, 0.9358], ["O", 0.864, 0.2025, 0.6433], ["O", 0.1955, 0.551, 0.733], ["O", 0.828, 0.1915, 0.7917], ["O", 0.8212, 0.9645, 0.8524]]}, "structure_after_r2scan": {"lattice_angstrom": [[9.567, 5.524, 0.0], [-9.567, 5.524, 0.0], [0.0, 0.0, 46.344]], "sites_fractional": [["Ga", 0.9983, 0.5034, 0.6044], ["Ga", 0.1639, 0.8331, 0.6047], ["Ga", 0.9987, 0.9999, 0.6063], ["Ga", 0.17, 0.3373, 0.6057], ["Ga", 0.3318, 0.6701, 0.6052], ["Ga", 0.3309, 0.1675, 0.6061], ["Ga", 0.4974, 0.5002, 0.6048], ["Ga", 0.6687, 0.834, 0.6058], ["Ga", 0.498, 0.9998, 0.6064], ["Ga", 0.66, 0.3291, 0.6044], ["Ga", 0.8316, 0.667, 0.6053], ["Ga", 0.8344, 0.1682, 0.6042], ["N", 0.1646, 0.668, 0.5908], ["N", 0.3318, 0.001, 0.5919], ["N", 0.1647, 0.1681, 0.5924], ["N", 0.3325, 0.5043, 0.5915], ["N", 0.5026, 0.8358, 0.5924], ["N", 0.4949, 0.333, 0.591], ["N", 0.6651, 0.6655, 0.5917], ["N", 0.8344, 0.0012, 0.5916], ["N", 0.6653, 0.1639, 0.5915], ["N", 0.8283, 0.498, 0.592], ["N", 0.998, 0.8337, 0.5912], ["N", 0.0031, 0.338, 0.5914], ["Ga", 0.1666, 0.667, 0.5491], ["Ga", 0.3333, 0.0004, 0.5497], ["Ga", 0.1664, 0.1668, 0.5499], ["Ga", 0.333, 0.5006, 0.5495], ["Ga", 0.5008, 0.8341, 0.5499], ["Ga", 0.4988, 0.3331, 0.5493], ["Ga", 0.6665, 0.6665, 0.5496], ["Ga", 0.8338, 1.0, 0.5496], ["Ga", 0.6662, 0.1657, 0.5494], ["Ga", 0.8326, 0.4999, 0.5495], ["Ga", 0.9999, 0.8336, 0.5494], ["Ga", 0.0011, 0.3343, 0.5494], ["N", 0.0, 0.5, 0.5356], ["N", 0.1667, 0.8333, 0.5356], ["N", 0.0, 0.0, 0.5356], ["N", 0.1667, 0.3333, 0.5356], ["N", 0.3333, 0.6667, 0.5356], ["N", 0.3333, 0.1667, 0.5356], ["N", 0.5, 0.5, 0.5356], ["N", 0.6667, 0.8333, 0.5356], ["N", 0.5, 0.0, 0.5356], ["N", 0.6667, 0.3333, 0.5356], ["N", 0.8333, 0.6667, 0.5356], ["N", 0.8333, 0.1667, 0.5356], ["Ga", 0.0, 0.5, 0.4933], ["Ga", 0.1667, 0.8333, 0.4933], ["Ga", 0.0, 0.0, 0.4933], ["Ga", 0.1667, 0.3333, 0.4933], ["Ga", 0.3333, 0.6667, 0.4933], ["Ga", 0.3333, 0.1667, 0.4933], ["Ga", 0.5, 0.5, 0.4933], ["Ga", 0.6667, 0.8333, 0.4933], ["Ga", 0.5, 0.0, 0.4933], ["Ga", 0.6667, 0.3333, 0.4933], ["Ga", 0.8333, 0.6667, 0.4933], ["Ga", 0.8333, 0.1667, 0.4933], ["N", 0.1667, 0.6667, 0.4795], ["N", 0.3333, 1.0, 0.4795], ["N", 0.1667, 0.1667, 0.4795], ["N", 0.3333, 0.5, 0.4795], ["N", 0.5, 0.8333, 0.4795], ["N", 0.5, 0.3333, 0.4795], ["N", 0.6667, 0.6667, 0.4795], ["N", 0.8333, 1.0, 0.4795], ["N", 0.6667, 0.1667, 0.4795], ["N", 0.8333, 0.5, 0.4795], ["N", 0.0, 0.8333, 0.4795], ["N", 1.0, 0.3333, 0.4795], ["Ga", 0.1667, 0.6667, 0.4373], ["Ga", 0.3333, 1.0, 0.4373], ["Ga", 0.1667, 0.1667, 0.4373], ["Ga", 0.3333, 0.5, 0.4373], ["Ga", 0.5, 0.8333, 0.4373], ["Ga", 0.5, 0.3333, 0.4373], ["Ga", 0.6667, 0.6667, 0.4373], ["Ga", 0.8333, 1.0, 0.4373], ["Ga", 0.6667, 0.1667, 0.4373], ["Ga", 0.8333, 0.5, 0.4373], ["Ga", 0.0, 0.8333, 0.4373], ["Ga", 1.0, 0.3333, 0.4373], ["N", 0.0, 0.5, 0.4235], ["N", 0.1667, 0.8333, 0.4235], ["N", 0.0, 0.0, 0.4235], ["N", 0.1667, 0.3333, 0.4235], ["N", 0.3333, 0.6667, 0.4235], ["N", 0.3333, 0.1667, 0.4235], ["N", 0.5, 0.5, 0.4235], ["N", 0.6667, 0.8333, 0.4235], ["N", 0.5, 0.0, 0.4235], ["N", 0.6667, 0.3333, 0.4235], ["N", 0.8333, 0.6667, 0.4235], ["N", 0.8333, 0.1667, 0.4235], ["Ga", 0.0, 0.5, 0.3813], ["Ga", 0.1667, 0.8333, 0.3813], ["Ga", 0.0, 0.0, 0.3813], ["Ga", 0.1667, 0.3333, 0.3813], ["Ga", 0.3333, 0.6667, 0.3813], ["Ga", 0.3333, 0.1667, 0.3813], ["Ga", 0.5, 0.5, 0.3813], ["Ga", 0.6667, 0.8333, 0.3813], ["Ga", 0.5, 0.0, 0.3813], ["Ga", 0.6667, 0.3333, 0.3813], ["Ga", 0.8333, 0.6667, 0.3813], ["Ga", 0.8333, 0.1667, 0.3813], ["N", 0.1667, 0.6667, 0.3674], ["N", 0.3333, 1.0, 0.3674], ["N", 0.1667, 0.1667, 0.3674], ["N", 0.3333, 0.5, 0.3674], ["N", 0.5, 0.8333, 0.3674], ["N", 0.5, 0.3333, 0.3674], ["N", 0.6667, 0.6667, 0.3674], ["N", 0.8333, 1.0, 0.3674], ["N", 0.6667, 0.1667, 0.3674], ["N", 0.8333, 0.5, 0.3674], ["N", 0.0, 0.8333, 0.3674], ["N", 1.0, 0.3333, 0.3674], ["H", 0.3333, 1.0, 0.3454], ["H", 0.1667, 0.1667, 0.3454], ["H", 0.3333, 0.5, 0.3454], ["H", 0.5, 0.8333, 0.3454], ["H", 0.6667, 0.6667, 0.3454], ["H", 0.6667, 0.1667, 0.3454], ["H", 0.8333, 0.5, 0.3454], ["H", 0.0, 0.8333, 0.3454], ["H", 1.0, 0.3333, 0.3454], ["Ga", 0.9989, 0.4991, 0.0002], ["Ga", 0.1673, 0.8321, 0.0012], ["Ga", 0.0025, 0.9989, 0.0003], ["Ga", 0.1693, 0.3312, 1.0], ["Ga", 0.331, 0.6666, 0.0002], ["Ga", 0.3341, 0.1634, 0.9995], ["Ga", 0.4996, 0.501, 0.0001], ["Ga", 0.6694, 0.8353, 0.9994], ["Ga", 0.5027, 0.9991, 0.9994], ["Ga", 0.6683, 0.3348, 0.0003], ["Ga", 0.8356, 0.667, 0.0012], ["Ga", 0.8376, 0.1648, 0.9997], ["N", 0.1644, 0.6648, 0.0147], ["N", 0.3358, 0.9977, 0.0137], ["N", 0.1685, 0.1645, 0.0139], ["N", 0.3338, 0.5012, 0.0138], ["N", 0.501, 0.8315, 0.0133], ["N", 0.4999, 0.3338, 0.0132], ["N", 0.6672, 0.6668, 0.0135], ["N", 0.8354, 0.9979, 0.0144], ["N", 0.6702, 0.1673, 0.013], ["N", 0.8352, 0.5008, 0.0146], ["N", 0.0017, 0.8331, 0.0145], ["N", 0.0033, 0.3344, 0.0131], ["Ga", 0.1661, 0.6663, 0.0563], ["Ga", 0.3339, 0.9997, 0.0558], ["Ga", 0.1669, 0.1662, 0.0559], ["Ga", 0.3334, 0.5003, 0.0558], ["Ga", 0.5002, 0.8331, 0.0556], ["Ga", 0.4999, 0.3335, 0.0556], ["Ga", 0.6666, 0.667, 0.0558], ["Ga", 0.8336, 0.9995, 0.056], ["Ga", 0.6673, 0.1667, 0.0555], ["Ga", 0.8339, 0.5003, 0.0563], ["Ga", 0.0003, 0.8336, 0.0563], ["Ga", 0.0006, 0.3337, 0.0556], ["N", 0.0, 0.5, 0.0699], ["N", 0.1667, 0.8333, 0.0699], ["N", 0.0, 0.0, 0.0699], ["N", 0.1667, 0.3333, 0.0699], ["N", 0.3333, 0.6667, 0.0699], ["N", 0.3333, 0.1667, 0.0699], ["N", 0.5, 0.5, 0.0699], ["N", 0.6667, 0.8333, 0.0699], ["N", 0.5, 0.0, 0.0699], ["N", 0.6667, 0.3333, 0.0699], ["N", 0.8333, 0.6667, 0.0699], ["N", 0.8333, 0.1667, 0.0699], ["Ga", 0.0, 0.5, 0.1121], ["Ga", 0.1667, 0.8333, 0.1121], ["Ga", 0.0, 0.0, 0.1121], ["Ga", 0.1667, 0.3333, 0.1121], ["Ga", 0.3333, 0.6667, 0.1121], ["Ga", 0.3333, 0.1667, 0.1121], ["Ga", 0.5, 0.5, 0.1121], ["Ga", 0.6667, 0.8333, 0.1121], ["Ga", 0.5, 0.0, 0.1121], ["Ga", 0.6667, 0.3333, 0.1121], ["Ga", 0.8333, 0.6667, 0.1121], ["Ga", 0.8333, 0.1667, 0.1121], ["N", 0.1667, 0.6667, 0.1259], ["N", 0.3333, 1.0, 0.1259], ["N", 0.1667, 0.1667, 0.1259], ["N", 0.3333, 0.5, 0.1259], ["N", 0.5, 0.8333, 0.1259], ["N", 0.5, 0.3333, 0.1259], ["N", 0.6667, 0.6667, 0.1259], ["N", 0.8333, 1.0, 0.1259], ["N", 0.6667, 0.1667, 0.1259], ["N", 0.8333, 0.5, 0.1259], ["N", 0.0, 0.8333, 0.1259], ["N", 1.0, 0.3333, 0.1259], ["Ga", 0.1667, 0.6667, 0.1681], ["Ga", 0.3333, 1.0, 0.1681], ["Ga", 0.1667, 0.1667, 0.1681], ["Ga", 0.3333, 0.5, 0.1681], ["Ga", 0.5, 0.8333, 0.1681], ["Ga", 0.5, 0.3333, 0.1681], ["Ga", 0.6667, 0.6667, 0.1681], ["Ga", 0.8333, 1.0, 0.1681], ["Ga", 0.6667, 0.1667, 0.1681], ["Ga", 0.8333, 0.5, 0.1681], ["Ga", 0.0, 0.8333, 0.1681], ["Ga", 1.0, 0.3333, 0.1681], ["N", 0.0, 0.5, 0.1819], ["N", 0.1667, 0.8333, 0.1819], ["N", 0.0, 0.0, 0.1819], ["N", 0.1667, 0.3333, 0.1819], ["N", 0.3333, 0.6667, 0.1819], ["N", 0.3333, 0.1667, 0.1819], ["N", 0.5, 0.5, 0.1819], ["N", 0.6667, 0.8333, 0.1819], ["N", 0.5, 0.0, 0.1819], ["N", 0.6667, 0.3333, 0.1819], ["N", 0.8333, 0.6667, 0.1819], ["N", 0.8333, 0.1667, 0.1819], ["Ga", 0.0, 0.5, 0.2242], ["Ga", 0.1667, 0.8333, 0.2242], ["Ga", 0.0, 0.0, 0.2242], ["Ga", 0.1667, 0.3333, 0.2242], ["Ga", 0.3333, 0.6667, 0.2242], ["Ga", 0.3333, 0.1667, 0.2242], ["Ga", 0.5, 0.5, 0.2242], ["Ga", 0.6667, 0.8333, 0.2242], ["Ga", 0.5, 0.0, 0.2242], ["Ga", 0.6667, 0.3333, 0.2242], ["Ga", 0.8333, 0.6667, 0.2242], ["Ga", 0.8333, 0.1667, 0.2242], ["N", 0.1667, 0.6667, 0.238], ["N", 0.3333, 1.0, 0.238], ["N", 0.1667, 0.1667, 0.238], ["N", 0.3333, 0.5, 0.238], ["N", 0.5, 0.8333, 0.238], ["N", 0.5, 0.3333, 0.238], ["N", 0.6667, 0.6667, 0.238], ["N", 0.8333, 1.0, 0.238], ["N", 0.6667, 0.1667, 0.238], ["N", 0.8333, 0.5, 0.238], ["N", 0.0, 0.8333, 0.238], ["N", 1.0, 0.3333, 0.238], ["H", 0.3333, 1.0, 0.26], ["H", 0.1667, 0.1667, 0.26], ["H", 0.3333, 0.5, 0.26], ["H", 0.5, 0.8333, 0.26], ["H", 0.6667, 0.6667, 0.26], ["H", 0.6667, 0.1667, 0.26], ["H", 0.8333, 0.5, 0.26], ["H", 0.0, 0.8333, 0.26], ["H", 1.0, 0.3333, 0.26], ["O", 0.9912, 0.6751, 0.9182], ["O", 0.989, 0.1694, 0.7455], ["O", 0.3768, 0.5148, 0.6988], ["Ti", 0.8932, 0.0672, 0.7774], ["Sn", 0.6721, 0.6808, 0.9375], ["Ti", 0.0987, 0.2628, 0.8219], ["O", 0.3696, 0.5794, 0.7906], ["O", 0.3767, 0.7509, 0.7581], ["Ti", 0.3981, 0.6728, 0.7213], ["O", 0.9916, 0.297, 0.6956], ["O", 0.2826, 0.3181, 0.826], ["O", 0.4735, 0.8907, 0.8045], ["Ti", 0.7544, 0.7811, 0.7302], ["Ti", 0.6712, 0.4743, 0.7731], ["O", 0.2798, 0.8868, 0.8533], ["O", 0.1406, 0.6828, 0.6908], ["O", 0.9953, 0.5049, 0.645], ["Ti", 0.4096, 0.5348, 0.8285], ["O", 0.0082, 0.7062, 0.8582], ["O", 0.2088, 0.3252, 0.9617], ["O", 0.2642, 0.4954, 0.9143], ["O", 0.3604, 0.2967, 0.9091], ["O", 0.153, 0.821, 0.645], ["O", 0.8733, 0.5177, 0.6985], ["Ti", 0.1555, 0.7973, 0.881], ["O", 0.4899, 0.3354, 0.6884], ["O", 0.5747, 0.7007, 0.8188], ["Sn", 0.346, 0.1213, 0.9208], ["Ti", 0.0075, 0.3474, 0.6586], ["Ti", 0.5194, 0.7816, 0.785], ["O", 0.4669, 0.4854, 0.644], ["O", 0.0019, 0.9807, 0.6461], ["O", 0.7962, 0.4608, 0.7961], ["Ti", 0.8189, 0.4795, 0.9358], ["O", 0.6962, 0.5316, 0.9155], ["O", 0.994, 0.1291, 0.9067], ["Ti", 0.4328, 0.2698, 0.8264], ["Ti", 0.9809, 0.7998, 0.7721], ["Ti", 0.3614, 0.3898, 0.6726], ["O", 0.4717, 0.8305, 0.907], ["O", 0.6896, 0.8453, 0.9592], ["O", 0.173, 0.9448, 0.9082], ["Ti", 0.374, 0.6496, 0.8936], ["O", 0.1842, 0.6947, 0.7984], ["Sn", 0.2984, 0.9022, 0.8103], ["O", 0.6406, 0.3646, 0.742], ["O", 0.015, 0.0872, 0.8047], ["O", 0.7402, 0.1744, 0.8638], ["O", 0.3553, 0.1571, 0.961], ["O", 0.5371, 0.6277, 0.9022], ["O", 0.3134, 0.1588, 0.6465], ["O", 0.7637, 0.7043, 0.8605], ["O", 0.0099, 0.8335, 0.687], ["Ti", 0.9925, 0.1382, 0.7083], ["O", 0.8482, 0.9568, 0.7011], ["O", 0.8752, 0.1486, 0.9621], ["O", 0.1735, 0.3525, 0.6467], ["Ti", 0.8853, 0.0325, 0.9368], ["O", 0.7367, 0.4552, 0.8612], ["O", 0.0211, 0.2563, 0.855], ["O", 0.9565, 0.4657, 0.8318], ["O", 0.343, 0.6034, 0.855], ["O", 0.1106, 0.4062, 0.7993], ["Ti", 0.5702, 0.9934, 0.9242], ["O", 0.6067, 0.2811, 0.6417], ["Ti", 0.8728, 0.1178, 0.8769], ["Ti", 0.1496, 0.6615, 0.9416], ["Ti", 0.0344, 0.5773, 0.7247], ["Ti", 0.4837, 0.1584, 0.6666], ["O", 0.4998, 0.4692, 0.8518], ["O", 0.7912, 0.3536, 0.9087], ["O", 0.6281, 0.2111, 0.6947], ["O", 0.1544, 0.148, 0.6943], ["O", 0.1419, 0.9072, 0.7886], ["Ti", 0.2106, 0.5843, 0.7748], ["Ti", 0.6643, 0.2639, 0.8786], ["O", 0.7551, 0.6471, 0.7559], ["O", 0.9204, 0.9093, 0.7546], ["O", 0.8355, 0.6737, 0.9608], ["O", 0.9921, 0.5118, 0.9592], ["O", 0.3821, 0.1118, 0.8082], ["Ti", 0.6654, 0.3797, 0.7036], ["O", 0.0325, 0.7147, 0.7435], ["O", 0.583, 0.752, 0.741], ["O", 0.8549, 0.8396, 0.9182], ["O", 0.8504, 0.6779, 0.6453], ["O", 0.5167, 0.118, 0.9071], ["O", 0.4221, 0.8056, 0.6976], ["O", 0.7302, 0.9043, 0.7897], ["O", 0.7071, 0.8326, 0.6444], ["Ti", 0.9925, 0.6726, 0.6689], ["O", 0.7293, 0.6922, 0.6969], ["O", 0.3255, 0.7049, 0.6436], ["O", 0.2142, 0.6906, 0.9014], ["O", 0.5011, 0.2322, 0.8582], ["O", 0.6981, 0.3678, 0.9617], ["Ti", 0.3192, 0.8241, 0.6679], ["O", 0.4997, 0.5256, 0.9594], ["Ti", 0.6417, 0.5526, 0.8775], ["Ti", 0.1605, 0.0079, 0.6724], ["Ti", 0.3362, 0.4086, 0.9353], ["O", 0.311, 0.9973, 0.6862], ["O", 0.4651, 0.9936, 0.6463], ["Ti", 0.8768, 0.5692, 0.8358], ["O", 0.5185, 0.9919, 0.9602], ["O", 0.0077, 0.9802, 0.9603], ["O", 0.5265, 0.4102, 0.7977], ["O", 0.9943, 0.4729, 0.7605], ["O", 0.8751, 0.7284, 0.8084], ["O", 0.7429, 0.0324, 0.9113], ["O", 0.1445, 0.8106, 0.961], ["Sn", 0.7779, 0.8229, 0.8265], ["Ti", 0.9208, 0.3826, 0.7951], ["O", 0.2879, 0.6639, 0.9616], ["Ti", 0.8315, 0.8307, 0.6677], ["Ti", 0.9992, 0.8305, 0.9356], ["O", 0.8688, 0.1973, 0.643], ["O", 0.2027, 0.5652, 0.7318], ["O", 0.8437, 0.1955, 0.7917], ["O", 0.8299, 0.9751, 0.8537]]}, "definitions": "The barrier for holes is the channel's valence edge less the insulator's, and that for electrons is the insulator's conduction edge less the channel's. By our own rule, the glass's valence edge passes over one filled level for every 20 anions, which in oxides usually puts it 0.2 to 0.7 eV under the highest, and with nitrogen can put it further. Its conduction edge passes over up to as many empty levels that are spread over fewer than ten atoms.", "run_times": ["r²SCAN and HSE06 on the channel's crystal (4 atoms): 11 s on 16 vCPUs (Intel Xeon).", "melt, quench and vibrations of the glass with PET-MAD, 6 runs (105 atoms): 926 to 996 s each on 4 vCPUs (Intel Xeon).", "r²SCAN relaxation of the glass in the DFT code, 6 runs (105 atoms): 192 to 433 s each on 16 vCPUs (AMD EPYC).", "levels of the glass in the DFT code, once with HSE06 and twice with dielectric-dependent PBE0, 6 runs (105 atoms): 382 to 717 s each on 16 vCPUs (AMD EPYC, Intel Xeon).", "melt and quench of the insulator on the channel with PET-MAD, 10 runs (288 atoms): 1,511 to 2,549 s each on 16 vCPUs (AMD EPYC).", "r²SCAN relaxation of the stack in the DFT code, 10 runs (378 atoms): 548 to 1,184 s each on 16 vCPUs (Intel Xeon)."]}